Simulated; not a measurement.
{"formula": "Ti3MnNi2Al3", "space_group": "P-62m", "property": "magnetic ordering temperature, exchange couplings and magnons", "method": {"name": "r²SCAN linear response, with a classical Monte Carlo", "program": "The DFT code and UppASD 6.0.2"}, "notes": ["The spins are turned slightly, with all the electrons free to relax, and the energy is mapped on E = −Σ J e·e over pairs of unit vectors, so a positive J favours parallel spins.", "The Curie–Weiss temperature is much rougher than an ordering temperature, and can have the wrong sign where couplings compete.", "A coupling's neighbours are the number of such pairs that an atom of its first site has, on average."], "caution": "Some of these results are doubtful; see the notes after them.", "values": {"curie_temperature_K": 42, "mean_field_temperature_K": 62, "curie_weiss_temperature_K": -54, "model_keeps_the_order": true, "magnon_bandwidth_meV": 175, "mean_spins_with_what_they_induce_μB": {"Ti": 0.32, "Mn": 0.27}, "chief_couplings": [{"pair": "Ti–Mn", "distance_Å": 2.4, "neighbours": 2, "spins": "opposed", "J_meV": -5.12}, {"pair": "Ti–Mn", "distance_Å": 4.73, "neighbours": 2, "spins": "opposed", "J_meV": -0.49}, {"pair": "Ti–Ti", "distance_Å": 2.88, "neighbours": 2, "spins": "parallel", "J_meV": -0.48}, {"pair": "Ti–Ti", "distance_Å": 3.32, "neighbours": 2, "spins": "parallel", "J_meV": -1.09}, {"pair": "Ti–Ti", "distance_Å": 4.54, "neighbours": 4, "spins": "parallel", "J_meV": -0.14}, {"pair": "Mn–Mn", "distance_Å": 2.88, "neighbours": 2, "spins": "parallel", "J_meV": -4.18}, {"pair": "Mn–Mn", "distance_Å": 5.77, "neighbours": 2, "spins": "parallel", "J_meV": -0.9}]}, "structure": {"cell": {"a": 7.096, "c": 2.883}, "sites": [["Ti", "3f", 0.2699, 0, 0], ["Mn", "1b", 0, 0, 0.5], ["Ni", "2c", "1/3", "2/3", 0], ["Al", "3g", 0.6167, 0, 0.5]], "relaxed_in": "r²SCAN", "starting_structure": "a calculated one from the Alexandria database"}, "ground_state": {"method": "r²SCAN", "program": "dft", "energy_above_hull_meV_per_atom": 129, "magnetic_order": "ferrimagnetic", "kind_of_order_is_decided_in_this_method": false}, "notes_on_the_results": {"notes": ["In this calculation it is a metal. The moment on Ni (0.14 μB) counts as induced, and not as a spin. Induced moments are by Hirshfeld's partitioning.", "All of one atom's couplings add up to: Ti +13.9, Mn +21.4 meV. In such a sum each counts as positive where it favours this order. The model fades them out between 12 and 24 Å, and each sum is of the faded ones, though the chief couplings are given whole. Couplings that aren't listed change these sums markedly. In the model, parallel spins lie 16 meV per spin above this order, with the structure held.", "In the model this order is stable against every small turn, so no spiral, canting or other order lies lower.", "Moments this small change their size as they turn, which the model leaves out, so the temperatures may be wrong by a factor of two or more. Couplings that oppose this order cancel 33% of those that favour it. The Monte Carlo's figure is sensitive to errors in that share. In a ferrimagnet the Curie–Weiss temperature describes only the susceptibility far above the transition, and says little about the transition itself.", "The magnons are from linear spin-wave theory without anisotropy, and the stiffness D of ħω = Dq² is 761 meV Å², the geometric mean of three principal values that run from 640 to 1100. That is an exchange stiffness A of 1.7 pJ/m. But the long waves depend too much on distant couplings for that to be given as a value. The higher magnons would be broadened by the electrons' spin flips. The model holds these small moments at a fixed size, so its magnons may be far off.", "The response is on a k-mesh of 833 points, with a smearing of 0.1 eV.", "A metal's distant couplings converge slowly. In our test on 142 metals of up to 16 atoms, by the force theorem, a k-mesh 1.5 times as fine, with the couplings faded out by 36 Å, changed the mean-field temperature by a median 1%. It changed those stiffnesses and magnon speeds that we would give as values by a median 3%, and one in ten by over 14%, and it reversed the order's stability against small turns in 9 of the metals.", "The remaining notes are on the crystal's structure and ground state.", "The magnetic order is undecided, since the lowest states are too close to rank with confidence. DFT often gives a metal weak moments that the real one lacks, so this one's may not be real."]}, "run_times": {"this_property": ["r²SCAN single point (9 atoms, 160 k-points, spin-polarised, light settings): 11 s on 4 vCPUs (Intel Xeon).", "r²SCAN single point with exchange couplings (9 atoms, 833 k-points, spin-polarised): 20 min on 8 vCPUs (Intel Xeon).", "UppASD, classical Heisenberg Monte Carlo temperature scan with the model's ground state and spin waves (4 spins and 3,614 couplings per cell, supercells of some thousands of spins): 4.5 min on 4 vCPUs (Intel Xeon).", "Together these used 2.9 vCPU-hours."]}}